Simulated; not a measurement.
{"formula": "La3Se4", "space_group": "I-43d", "property": "electron–phonon coupling and superconductivity", "method": {"name": "Harmonic phonons and their coupling to the electrons by linear response in r²SCAN, without spin–orbit coupling, and then the isotropic Eliashberg equations, with an assumed μ* of 0.13, the conventional value (arXiv:cond-mat/9604124), which we take at the phonons' root mean square energy", "program": "dft", "known_error": "In our tests on 39 superconductors it gave 0.3 to 5.5 times the measured transition temperature, and typically 1.3 times, on 20 its λ was typically 1.5 times the value inferred from experiment, and a few metals that hardly superconduct, or don't, got transitions of up to 12 K."}, "notes": ["The mesh of phonons stands for a supercell 16 Å wide. The electrons' smearing of 0.4 eV, with which the phonons were calculated, can hide a weak charge-density wave. For the sums over the Fermi surface, the phonons and their coupling were interpolated onto a much denser mesh.", "Our own script gets the gap at 0 K, which is Δ and not 2Δ, from the isotropic transition by Mitrović's fit, the coherence length from that gap, and the penetration depth from λ and the plasma energy, as means over directions for a crystal without defects."], "caution": "Some of these results are doubtful; see the notes after them.", "structure": {"cell": {"a": 9.057}, "sites": [["La", "12a", 0.375, 0, 0.25], ["Se", "16c", 0.0752, 0.0752, 0.0752]], "relaxed_in": "r²SCAN+rVV10", "starting_structure": "a measured one from the Crystallography Open Database"}, "values": {"electron_phonon_coupling_lambda": 1.56, "lambda_by_the_element_that_moves": {"La": 0.98, "Se": 0.59}, "three_lowest_branches_share_of_lambda_percent": 14, "most_strongly_coupled_share_of_the_zone_that_gives_half_of_lambda_percent": 42, "superconducting_temperature_K": 13, "superconducting_temperature_at_other_mu_star_K": {"0.10": 14, "0.16": 11}, "superconducting_temperature_anisotropic_K": 13, "superconducting_temperature_by_mcmillans_formula_K": 12, "superconducting_temperature_by_allen_and_dynes_formula_K": 13, "superconducting_gap_meV": 2.4, "gap_spread_percent": 16, "london_penetration_depth_nm": 160, "coherence_length_nm": 6.4, "sommerfeld_coefficient_with_phonon_enhancement_mJ_per_K2_per_mol_of_formula_units": 50, "states_of_both_spins_at_fermi_level_per_eV_per_atom": 1.18, "plasma_energy_eV": 2.0, "root_mean_square_fermi_speed_1e6_m_per_s": 0.19, "coupling_weighted_logarithmic_mean_phonon_energy_meV": 9.5, "coupling_weighted_root_mean_square_phonon_energy_meV": 11, "lambda_times_mean_square_phonon_energy_meV2": 190, "phonon_energy_below_which_half_of_lambda_lies_meV": 9.0, "highest_phonon_energy_meV": 21}, "measured": ["The measured superconducting critical temperature is about 8 K, by point-contact Andreev reflection spectroscopy, on a polycrystal (Košuth et al., arXiv:2411.16399, 2024).", "Measured: electron–phonon coupling constant 0.87 (by McMillan's formula, Tc and heat capacity).", "Measured: superconducting temperature 8.6 K (Th3P4 type, stoichiometric composition).", "Measured: superconducting temperature 8.6 K (D7_3)."], "ground_state": {"method": "r²SCAN+rVV10", "program": "dft", "energy_above_hull_meV_per_atom": 6, "magnetic_order": "none"}, "notes_on_the_results": {"notes": ["The values aren't for the structure given, but for the one to which it relaxes again in r²SCAN without dispersion forces, where its volume is 1.5% larger.", "The density of states is averaged over much less than 0.1 eV, and a mean over that range differs from it.", "The anisotropic transition temperature is from equations that let the gap vary over the Fermi surface, and follow the density of states away from the Fermi level. At a quarter of that temperature, the middle 90% of the states at the Fermi level have gaps of 2.20 to 2.58 meV, a spread of 16% of their mean.", "With an eighth of the points on the mesh for the Fermi surface, λ comes out within 1%, and the transition within 0.1 K. The density of states on the mesh for the Fermi surface is 10% above the converged one, so λ is probably about as much too high. The figure that is given for the states at the Fermi level is the converged one, and not the mesh's. There were 2 runs, in which the phonons' mesh, the k-points and the Fermi surface's mesh stood for supercells of the following widths. At 16, 32 and 95 Å, the Fermi surface wasn't well resolved, and λ was 1.56. The run at 16, 32 and 126 Å gave this result. The phonons' own mesh wasn't refined.", "Its λ is over 1.3, and one so large is often overstated. In our test, three compounds with one got about two to four times the λ that measurements give. The Fermi level lies on a narrow peak, where the density of states is 46% above its mean over about 0.2 eV either way. The smeared phonons don't feel that peak, and scattering would wash it out, so λ may be too high. Spin fluctuations are left out, and if they are strong here they would lower the transition, or remove it."]}, "run_times": {"this_property": ["r²SCAN single point, 2 runs (14 atoms): 7 s (3×3×3 k-mesh) and 20 s (7×7×7 k-mesh) on 4 vCPUs (AMD EPYC).", "r²SCAN relaxation (14 atoms, 5×5×5 k-mesh, 5 steps): 10 s on 16 vCPUs (AMD EPYC).", "r²SCAN DFPT electron–phonon coupling with its ground state, Boltzmann resistivity and Eliashberg equations, 2 runs (14 atoms, 4×4×4 k-mesh, 2×2×2 q-mesh): 14 min (16×16×16 fine k- and q-mesh) and 14 min (12×12×12 fine k- and q-mesh) on 60 vCPUs (Intel Xeon).", "Together these used 28 vCPU-hours."]}}